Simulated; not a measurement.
{"formula": "BaSnS3", "space_group": "Pnma", "property": "point defect", "of": {"defect": "V on Sn's site"}, "method": {"name": "HSE06 supercell at one k-point, with the atoms held where r²SCAN+rVV10 left them after a search in PBEsol, and corrected for its size", "program": "VASP 6.6.1, with our DFT code for the band gap and the permittivities, and pydefect 0.10.1 for the correction", "known_error": "Twelve levels of V to Ni in five semiconductors, none an oxide or halide, lay 0.2 eV too near the valence band on average and up to 0.75."}, "notes": ["Charges from +1 to −3 were calculated, in a supercell of 80 atoms whose images lie 11.6 Å apart. There, at one mean-value k-point, away from Γ, VASP relaxed 27 defect structures with PBEsol, and then, with r²SCAN+rVV10, the best at each charge that the defect held. A relaxation stops, often at its first step in the second functional, once it is predicted to gain under 4 meV more in the first or 8 meV in the second, and that gain is counted. One that runs out of steps may have up to 50 meV left. The size correction (after Kumagai and Oba) uses a static permittivity of 12 to 20 by axis.", "Where V has a partly filled d or f shell, its levels are less sure, since its structures and spins come from semilocal functionals, and a hybrid too can misplace such a shell.", "Only the nearest neighbours are listed, so longer bonds may be left out.", "The remaining notes are on the crystal's structure and ground state.", "The gap in r²SCAN+rVV10 is typically 20 to 30% too narrow, by our tests."], "values": {"host_band_gap_eV": 1.69, "stable_charges": [1, 0, -1], "transition_levels": [{"charges": "+1/0", "above_valence_band_eV": 0.17, "below_conduction_band_eV": 1.52}, {"charges": "0/-1", "above_valence_band_eV": 0.83, "below_conduction_band_eV": 0.85}]}, "structure": {"cell": {"a": 8.533, "b": 3.933, "c": 14.56}, "sites": [["Ba", "4c", 0.0775, 0.25, 0.174], ["Sn", "4c", 0.3322, 0.25, 0.9427], ["S", "4c", 0.21, 0.25, 0.7903], ["S", "4c", 0.3387, 0.25, 0.5025], ["S", "4c", 0.4719, 0.25, 0.1011]], "relaxed_in": "r²SCAN+rVV10", "starting_structure": "a calculated one from the Materials Project"}, "ground_state": {"method": "r²SCAN+rVV10", "program": "our DFT code", "energy_above_hull_meV_per_atom": 0, "magnetic_order": "none"}, "notes_on_the_results": {"notes": ["VASP then ran HSE06 on four of the defect's structures and on the perfect cell, with the atoms held. Those are the states that were stable in r²SCAN or might become so, with any other spin that lay lowest in PBEsol but that neither of the two could hold, and the hybrid hasn't tested any other charge. The valence-band top is the perfect cell's highest level, moved by r²SCAN's step from its k-point to the true top, and the gap of 1.7 eV is HSE06's by our DFT code. These values leave out spin–orbit coupling, which hardly changes the ground state's gap.", "As the Fermi level rises through the gap, the defect's charge goes from +1 to 0, then −1. (+1/0) lies 0.17 eV above the valence-band top and 1.52 eV below the conduction-band bottom. (0/−1) lies 0.83 eV above the valence-band top and 0.85 eV below the conduction-band bottom.", "Counting from the valence-band top, the study from r²SCAN+rVV10's energies, in the same gap, has (+1/0) at 0.53 eV; (0/−1) at 1.16 eV.", "At a charge of +1, it has 6 S at 2.21 to 2.71 Å, where Sn had 6 S at 2.45 to 2.66 Å, and lies 0.3 Å off the site. At a charge of 0, with one unpaired electron and 77% of the atoms' spin on one V, it has 6 S at 2.21 to 2.59 Å, where Sn had 6 S at 2.45 to 2.66 Å. At a charge of −1, with two unpaired electrons and 88% of the atoms' spin on one V, it has 6 S at 2.35 to 2.58 Å, where Sn had 6 S at 2.45 to 2.66 Å."]}, "run_times": {"this_property": ["Our DFT code, r²SCAN single point, 2 runs (20 atoms): 16 s (20 k-points) and 21 s (84 k-points) on 4 vCPUs (AMD EPYC).", "Our DFT code, r²SCAN single point with band energies, 2 runs (20 atoms, 20 k-points): 7 s (bands at 25 k-points) and 12 s (bands at 46 k-points) on 16 vCPUs (AMD EPYC).", "Our DFT code, r²SCAN single point with band energies (20 atoms, 20 k-points, bands at 7 k-points): 9 s on 4 vCPUs (AMD EPYC).", "Our DFT code, HSE06 single point with band energies (20 atoms, 32 k-points, bands at 4 k-points): 2.7 min on 32 vCPUs (AMD EPYC).", "Our DFT code, r²SCAN single point with band energies (20 atoms, 42 k-points, bands at 4 k-points): 19 s on 4 vCPUs (AMD EPYC).", "Our DFT code, r²SCAN DFPT Γ-point phonons, permittivity and Born charges with their ground state (20 atoms, 48 k-points, further k-points of its own for the field's response): 87 s on 16 vCPUs (AMD EPYC).", "pydefect, finite-size charge corrections, 31 runs: 2 to 4 s each on 4 vCPUs, summing to 76 s.", "Its runs, timed or not, include those on the perfect crystal, and the semilocal search for the defect's structures."]}}